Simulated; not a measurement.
{"formula": "Y2Au3Al5", "space_group": "Ibam", "property": "orbital make-up of the electronic states", "method": {"name": "r²SCAN, with Löwdin's projections of the states", "program": "our DFT code", "known_error": "In our tests on 61 crystals, our DFT code and VASP agreed within 0.05 eV on a centre and 1 point on a share nine times in ten, but another choice of orbitals often changes a share by 10 to 60% of itself, and typically moves a centre by 0.1 eV, or by 0.3 for an early metal's d and 0.7 for a metal's p."}, "notes": ["Our DFT code projects the states on free atoms' orbitals, made orthogonal by Löwdin's method, and our own script averages over energy, so counts and shares are approximate.", "A shell's centre is the mean energy of the middle 80% of its filled states, over all its element's atoms, and its marks are the means around their 10% and 90% points. Its count includes its share of the bonds, so a formally empty shell has one too.", "Energies are from the Fermi level, and states are counted down to −12 eV, or −17 for Y 4d and Al 3p. A shell may have gaps between its marks, so its centre is a mean and needn't be a level. Weight in a distant band can pull a mark far out, and the centre too.", "Densities of states are of both spins, and are converged to about 5%, except beside narrow peaks and in dips. Those at the Fermi level are averaged over about 0.1 eV, so beside a steep edge they take in its tail.", "The rest of the states lies in shells that aren't named, such as most elements' outer s, or in no orbital, as between the atoms. Most metals' empty p shells aren't projected on, so their neighbours' counts and shares take in part of that weight.", "The d shell of Y is wide enough to take in part of the neighbours' states, so its weight in the filled states and at the Fermi level can be too high.", "These states are calculated without spin–orbit coupling, which would split Au 5d."], "values": {"filled_shells": {"Y 4d": {"electrons_per_atom": 2.1, "centre_eV": -2.23, "lower_mark_eV": -6.6, "upper_mark_eV": -0.3}, "Au 5d": {"electrons_per_atom": 9.5, "centre_eV": -5.82, "lower_mark_eV": -6.8, "upper_mark_eV": -4.4}, "Al 3p": {"electrons_per_atom": 2.4, "centre_eV": -3.41, "lower_mark_eV": -7.5, "upper_mark_eV": -0.7}}, "states_at_the_fermi_level_per_eV_per_atom": 0.36, "mean_states_per_eV_per_atom_in_ranges_from_the_fermi_level": {"−1.5 to 0 eV": 0.46, "−0.3 to 0 eV": 0.37, "0 to 0.3 eV": 0.28, "0 to 1.5 eV": 0.27}, "shares_at_the_fermi_level_percent": {"Y 4d": 40, "Al 3p": 38, "Au 5d": 6, "the rest": 16}, "states_at_the_fermi_level_per_eV_per_atom_of_its_element": {"Y 4d": 0.71, "Au 5d": 0.077, "Al 3p": 0.28}}, "structure": {"cell": {"a": 10.82, "b": 11.814, "c": 6.058}, "sites": [["Y", "8j", 0.2401, 0.3699, 0], ["Au", "4a", 0, 0, 0.25], ["Au", "8j", 0.1296, 0.6292, 0], ["Al", "4b", 0.5, 0, 0.25], ["Al", "8g", 0, 0.2428, 0.25], ["Al", "8j", 0.1447, 0.1131, 0]], "relaxed_in": "r²SCAN", "starting_structure": "a calculated one from the Open Quantum Materials Database"}, "ground_state": {"method": "r²SCAN", "program": "our DFT code", "energy_above_hull_meV_per_atom": 7, "magnetic_order": "none"}, "notes_on_the_results": {"notes": ["Within 1.5 eV of the Fermi level the density of states, per eV and atom and averaged over about 0.1 eV, is highest (0.53) at −1.20 eV. It stays above half of that from −2.98 to +0.18 eV, which reaches beyond those 1.5 eV. Within 1.5 eV of the Fermi level it is lowest (0.18) at +0.35 eV."]}, "run_times": {"this_property": ["Our DFT code, r²SCAN single point with density of states (20 atoms, 7×7×7 k-mesh, 12×12×12 k-mesh for the density of states): 83 s on 16 vCPUs (AMD EPYC)."]}}